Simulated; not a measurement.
{"formula": "Sr3PoSe2", "space_group": "P-3m1", "property": "relaxed structure and formation energy", "method": {"name": "r²SCAN+rVV10", "program": "our DFT code", "known_error": "On compounds with a large volume per atom in our tests, it missed measured formation enthalpies by 0.06 eV per atom and volumes by 1.7% on average."}, "notes": ["A learned potential took the relaxation's first steps, and DFT finished it. No distortion of lower symmetry was looked for, except any that an order of spins or orbitals brings, so the crystal may be unstable against one.", "The values with spin–orbit coupling rest on a further run, with no atom moved. All the others leave it out. In our tests on six compounds, our DFT code and VASP differed by 0.01 eV per atom on average in the coupling's effect on the formation energy.", "The hull is built from a list of measured and predicted phases of these elements, in the same method. Most of those were relaxed by a learned potential and then loosely by DFT, which in a few left the potential's cell as it was.", "Without spin–orbit coupling, which lowers free atoms of Tl, Pb, Bi and Po, the cohesive energy is too high.", "The density takes Po's mass number as 209.", "A label such as Sr1 counts that element's sites, in the structure's order.", "Our list of phases has no other structure of this formula, so none was compared.", "Nearly all the compounds of Po from which the hull is built are copies of like elements' compounds, so a missing competing phase is likelier than usual.", "Polonium has no stable isotope, so this crystal is radioactive.", "Without spin–orbit coupling, the gap in r²SCAN+rVV10 of a compound of Pb, Bi or Po can be far wider than the real one, as it is in PbTe and Bi₂Te₃.", "With spin–orbit coupling a gap in r²SCAN+rVV10 is usually too narrow, so it needn't be nearer the real one than the gap without."], "structure": {"cell": {"a": 4.539, "c": 11.173}, "sites": [["Sr", "1a", 0, 0, 0], ["Sr", "2d", "1/3", "2/3", 0.3147], ["Po", "1b", 0, 0, 0.5], ["Se", "2d", "1/3", "2/3", 0.8424]], "relaxed_in": "r²SCAN+rVV10", "before_relaxation": {"source": "a guess, made by putting other elements into another crystal's structure, with its cell estimated from like compounds, by learned potentials and a fit to DFT's volumes", "space_group": "P-3m1", "cell": {"a": 4.564, "c": 11.204}, "sites": [["Sr", "1a", 0, 0, 0], ["Sr", "2d", "1/3", "2/3", 0.3156], ["Po", "1b", 0, 0, 0.5], ["Se", "2d", "1/3", "2/3", 0.8412]]}}, "values": {"formation_energy_eV_per_atom": -2.155, "energy_above_hull_meV_per_atom": 25, "cohesive_energy_eV_per_atom": 4.43, "band_gap_eV": 1.76, "gap_is_direct": false, "least_direct_gap_eV": 2.4, "density_g_per_cm3": 5.25, "volume_Å3_per_atom": 33.23, "magnetic_order": "none", "formation_energy_with_spin_orbit_eV_per_atom": -2.117, "band_gap_with_spin_orbit_eV": 1.11, "least_direct_gap_with_spin_orbit_eV": 1.85, "dimensions_of_bonding": 3, "is_polar": false, "nearest_neighbours_Å": {"Sr–Se": 3.15, "Sr–Po": 3.34}, "neighbours": {"Sr1": "6 Se at 3.16 Å [SrSe₆ octahedron]", "Sr2": "3 Se at 3.15 Å and 3 Po at 3.34 Å", "Po": "6 Sr at 3.34 Å [octahedron, angles 86 to 94°]", "Se": "6 Sr (3 at 3.15 and 3 at 3.16 Å) [SeSr₆ octahedron]"}, "lowest_mixture_of_other_formulas": [{"formula": "SrSe", "space_group": "Fm-3m", "share_of_atoms": 0.667, "formation_energy_eV_per_atom": -2.388, "structure_is_from": "the Materials Project"}, {"formula": "SrPo", "space_group": "Fm-3m", "share_of_atoms": 0.333, "formation_energy_eV_per_atom": -1.764}], "energy_above_that_mixture_meV_per_atom": 25}, "notes_on_the_results": {"notes": ["Through its 6 Se, Sr1 shares edges with 12 Sr, and corners with 6 Sr (Sr–Se–Sr 180°). Through its 3 Se, Sr2 shares edges with 3 Sr, and corners with 9 Sr (Sr–Se–Sr 92 to 180°). That count leaves out Po.", "The formation energy is relative to fcc Sr (ferromagnetic in r²SCAN+rVV10, unlike the real metal; the moments lower that metal by about 8 meV per Sr atom), simple cubic Po and trigonal Se.", "The relaxed crystal is itself among the listed phases, one built by analogy with a form of Sr₃TeSe₂.", "No moments survive from a start with parallel spins.", "The band gap is indirect, from Γ to M. The least direct gap lies at M."]}, "run_times": {"relaxation_and_ground_state": ["The learned potential PET-MAD, first guess at the structure, which DFT may not use (6 atoms): 9 s on 4 vCPUs (AMD EPYC).", "Our DFT code, r²SCAN+rVV10 single point, 3 runs (6 atoms): from 12 s (36 k-points) to 31 s (50 k-points, spin-polarised) on 4 vCPUs (Intel Xeon), summing to 58 s.", "Our DFT code, r²SCAN+rVV10 relaxation (6 atoms, 50 k-points, 7 steps): 80 s on 4 vCPUs (Intel Xeon).", "Our DFT code, r²SCAN+rVV10 single point with band energies, 2 runs (6 atoms, 50 k-points): 8 s (bands at 52 k-points) and 16 s (bands at 20 k-points) on 4 vCPUs.", "Our DFT code, r²SCAN+rVV10+SOC single point with band energies (6 atoms, 36 k-points, bands at 8 k-points): 24 s on 4 vCPUs (AMD EPYC).", "Our DFT code, r²SCAN+rVV10+SOC single point with band energies (6 atoms, 36 k-points, with a search for the band edges over many further k-points): 43 s on 16 vCPUs (AMD EPYC).", "Together these used 24 vCPU-minutes."]}}